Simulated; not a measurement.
{"formula": "La3Cu4Ge2", "space_group": "C2/m", "property": "plasma frequency and Fermi velocity", "method": {"name": "r²SCAN", "program": "The DFT code and BoltzTraP2 26.3.1", "known_error": "In our tests on 28 metals, its plasma frequencies missed the measured ones by 13% in the median and were mostly too high, most of all in the magnets Fe and FeSn, at 1.7 and 2.6 times the measured."}, "notes": ["BoltzTraP2 interpolated the bands from 353 irreducible k-points. The sums over the Fermi surface are at 300 K, without spin–orbit coupling. The plasma frequency is Drude's, unscreened. All electrons are taken to have one mean free path λ, which isn't calculated. Correlations that make electrons heavier are left out."], "structure": {"cell": {"a": 11.008, "b": 4.283, "c": 8.609, "beta": 105.96}, "sites": [["La", "2a", 0, 0, 0], ["La", "4i", 0.3354, 0, 0.3351], ["Cu", "4i", 0.0558, 0, 0.3905], ["Cu", "4i", 0.2804, 0, 0.944], ["Ge", "4i", 0.3908, 0, 0.7223]], "relaxed_in": "r²SCAN", "starting_structure": "a calculated one from the Alexandria database"}, "values": {"plasma_frequency_eV": 2.61, "rms_fermi_velocity_1e5_m_per_s": 4.16, "resistivity_times_mean_free_path_1e-16_ohm_m2": 33.3, "lowest_plasma_frequency_eV": 1.7, "highest_plasma_frequency_eV": 3.1, "resistivity_times_mean_free_path_along_best_axis_1e-16_ohm_m2": 24.6, "resistivity_times_mean_free_path_along_worst_axis_1e-16_ohm_m2": 60.1}, "ground_state": {"method": "r²SCAN", "program": "dft", "energy_above_hull_meV_per_atom": 37, "magnetic_order": "none"}, "notes_on_the_results": {"notes": ["The plasma frequency is 3.10 eV at 7° from [10−1], 2.83 along b and 1.70 at 8° from [101], with a root mean square of 2.61. On their own k-mesh, these sums have 0.33 states per eV and atom at the Fermi level.", "The resistivity times λ is 24.6 × 10⁻¹⁶ Ω m² along [10−1], 30.5 along b and 60.1 at 13° from [101], with a harmonic mean of 33.3."]}, "run_times": {"this_property": ["r²SCAN single point with band energies, 3 runs (9 atoms, 240 k-points): from 15 s (bands at 128 k-points) to 24 s (bands at 320 k-points) on 16 vCPUs (AMD EPYC), summing to 62 s.", "BoltzTraP2, band interpolation and Boltzmann transport, 2 runs (9 atoms): 3 s (5 bands, 128 irreducible k-points) and 4 s (6 bands, 353 irreducible k-points) on 4 vCPUs (AMD EPYC).", "Together these used 17 vCPU-minutes."]}}